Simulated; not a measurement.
{"formula": "ThRhSn", "space_group": "P-62m", "property": "Mössbauer parameters", "of": {"nucleus": "119Sn"}, "method": {"name": "r²SCAN", "program": "dft", "known_error": "In our tests its isomer shifts missed 27 measured ones by 0.12 mm/s on average, and its splittings were typically a quarter off, and too large for tin(II)."}, "notes": ["The parameters are for atoms at rest. Velocities are for the γ ray of 23.87 keV. The splitting has the sign of eQVzz, for the excited level's tabulated quadrupole moment Q of −132 mb (Stone, IAEA, INDC(NDS)-0833, 2021).", "The isomer shift is against CaSnO₃ or SnO₂, from the density at the nucleus by a straight line that is fitted to the measured shifts of 27 sites. How well it ranks similar crystals hasn't been tested.", "Spin–orbit coupling is left out, which can move the gradients at and beside Th and Sn. In our tests it moved some heavy elements' by next to nothing, and Bi's in Bi₂Se₃ by over half."], "structure": {"cell": {"a": 7.548, "c": 4.117}, "sites": [["Th", "3f", 0.4134, 0, 0], ["Rh", "1a", 0, 0, 0], ["Rh", "2d", "1/3", "2/3", 0.5], ["Sn", "3g", 0.7507, 0, 0.5]], "relaxed_in": "r²SCAN", "starting_structure": "a calculated one from the Materials Project"}, "values": {"sites": {"Sn": {"isomer_shift_mm_per_s": 1.71, "quadrupole_splitting_mm_per_s": -0.69, "Vzz_1e21_V_per_m2": 8.24, "asymmetry": 0.28, "Vzz_axis": "at right angles to c"}}}, "ground_state": {"method": "r²SCAN", "program": "dft", "energy_above_hull_meV_per_atom": 0, "magnetic_order": "none"}, "notes_on_the_results": {"notes": ["By Löwdin's projections, Sn's valence shell holds 1.31 s and 2.85 p electrons, of which the p orbital along the axis of Vzz holds 0.87 electrons, and the two across it 0.99 each on average. These counts move charge from anions to cations, so they compare only between sites with like neighbours, and to about 0.03 electron. In our tests an imbalance of under 0.2 electron followed the gradient poorly. In a few test crystals an s electron was worth about +3.6 mm/s of shift, and a p electron −0.4."]}, "run_times": {"this_property": ["r²SCAN single point with electric field gradients (9 atoms, 2,420 k-points): 26 s on 16 vCPUs (AMD EPYC).", "r²SCAN single point with electric field gradients (9 atoms, 1,296 k-points): 47 s on 4 vCPUs (AMD EPYC).", "r²SCAN single point (9 atoms, 588 k-points): 42 s on 4 vCPUs (AMD EPYC).", "Together these used 13 vCPU-minutes."]}}